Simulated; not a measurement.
{"film": "amorphous In–Zn oxide (In:Zn = 1:1)", "defect": "one added H", "method": "Plane-wave PAW DFT in VASP 6.6.1, with the potentials In_d, Ga_d_GW, Zn, O and H, at 450 eV, in a periodic amorphous cell of about 72 metal atoms, made self-consistent at the one k-point (¼, ¼, ¼). Each run begins with a rough one in PBEsol, which in a charged cell gives a BRMIX warning, as it starts from neutral atoms. Every run is a single point at a structure that r²SCAN relaxed in our DFT code, in a cell that a learned potential had quenched. A defect's structure is a minimum from a search about one site. It needn't be the lowest there, nor its charge the stable one. The cell has one defect for about 100 O, and a uniform background cancels any charge. Its O are matched to the perfect film's by the least movement, which also names any vacant site, and a distance from the defect is from the nearest of that site and its H. The O K edge is the absorption of X-rays by one O's 1s electron, in the dipole approximation, as the mean of three polarisations. The cell is made self-consistent, without spin, with a whole 1s electron or half of one taken from that O and from the cell, in the meta-GGA r²SCAN or LAK. With that density held, the empty levels are found at four special k-points. A line's energy is its level, plus the cost in total energy of the whole hole in the same functional, plus one constant for each method, which puts crystalline ZnO's highest peak at 537.6 eV, the median of seven published spectra, which span 1.1 eV. Lines are Gaussians, 1 eV wide at half height, and there are no vibrations or excitations of a second electron. Everything is for 528 to 548 eV. The edge is where the cross-section first reaches 0.25 Mb, the mean energy is weighted by it, and a peak is a maximum that stands out by 3% of the highest. An initial-state shift is the depth of r²SCAN's 1s level with no hole, less the mean in the perfect cell. For that, the levels of the half of the atoms that lie furthest from the defect are aligned with the perfect cell's. The O is the hydroxyl's, or at a vacancy the one within 4 Å whose level the vacancy changes most, up or down. It's compared with the O at the same site of the perfect film. A film's spectrum would be the mean over all its O. The initial-state shifts aren't corrected for the charged defect's periodic images or background. In, Ga and Zn count as bonded to O within 2.65, 2.35 and 2.5 Å, and to H within 2.45, 2.2 and 2.25, and H to O within 1.3.", "film's_making": "The film is modelled by 7 cubic, periodic and stoichiometric cells of 162 atoms, with no surface and no hydrogen of their own. A learned potential cooled each from a melt, at 10 K/ps from 1,900 to 700 K, at no pressure. 5 more of this film's cells were dropped for beginning to crystallise. r²SCAN relaxed the cells to zero pressure, though a cube keeps a shear stress of about 1 GPa, and aged them: it put a vacancy (neutral, and +2) or a proton at each O, or a hydride beside each metal atom, relaxed, undid that and relaxed again, and kept any form that was over 0.04 eV lower with no O–O or metal–metal bond. A wider search can still find lower ones. A sputtered or ALD film isn't made so, and its structure may differ.", "known_errors": "At three sites in r²SCAN with a whole hole, a 3×3×3 mesh in place of the four k-points changed the cross-section by 1% on average, and moved the edge and peaks by at most 0.1 eV, though a faint peak can come or go. No larger cell was tried, and no second code has repeated a spectrum.", "lab_check": "Six measured peaks of crystalline β-Ga₂O₃, In₂O₃ and Mg(OH)₂ were compared with our nearest ones. On the scale that we had fixed beforehand, from the highest peaks of ZnO and MgO, r²SCAN's with a whole hole were 1.0 eV off on average, or 30% of the peaks' spacing, which misses our bar of 15%. That matched different peaks of MgO, so after seeing the spectra we set the scale here on ZnO alone. On it the miss is 0.5 eV (15%) with a whole hole in either functional, which is no fresh test. Half a hole does as well on the oxides, but gives no separate first peak in the hydroxide. The heights weren't checked, and we found no measured spectrum of a film like these or of a defect.", "series": "O K edges: added H atoms in amorphous In–Zn oxide (In:Zn = 1:1)", "cell": {"name": "cell 6, site 132", "atoms_with_no_defect": "In36 Zn36 O90", "side_Å": 12.78, "film's_density_g/cm³": 6.32}, "charge": "+1", "hydrogen_is": "a hydroxyl", "atoms_within_4_Å_of_the_defect_or_described_below,_by_their_numbers_in_this_cell,_xyz_in_Å": "H 162: 0.00 0.00 0.00; O 109: 0.66 0.44 0.56; O 95: -1.50 -0.81 -0.92; Zn 51: 0.00 -0.80 -2.32; Zn 63: -1.58 -1.75 0.79; Zn 45: 0.51 -0.34 2.46; O 132: 0.31 -2.22 1.36; In 20: -2.01 1.29 -1.29; In 30: 0.29 2.51 1.11; O 110: -1.84 2.15 0.62; O 117: -0.36 1.06 -2.68; Zn 52: 2.79 0.61 0.54; Zn 38: 1.57 -2.47 -0.09; O 150: 1.46 -2.02 -1.93; O 102: -2.24 -0.54 2.22; Zn 71: 1.37 1.95 -2.27; O 83: 2.90 0.98 -1.57; O 125: 0.72 3.26 -0.94; O 120: -0.24 1.72 3.07; O 135: 2.51 -0.24 2.49; O 127: 3.41 -1.32 0.09; O 121: 2.45 2.56 1.19; In 17: -2.39 1.56 2.65", "about_this_form": ["The film doesn't go back once this defect is undone, so its changes include a lasting rearrangement."], "O": "atom 109", "is": "a hydroxyl's O", "neighbours_(and_how_many_O_each_metal_has)": "Zn at 2.06 Å (5 O), Zn at 2.14 Å (6 O), In at 2.18 Å (6 O); H at 0.972 Å", "from_the_defect_Å": 0.97, "in_the_perfect_film": "Zn at 1.93 Å (4 O), Zn at 2.05 Å (5 O), Zn at 2.05 Å (6 O), In at 2.12 Å (6 O)", "moved_from_there_Å": 0.09, "initial-state_shift_in_r²SCAN_eV": 0.88, "of_which_the_change_from_the_perfect_film_eV": 1.22, "absorption_in_the_perfect_film": {"cross-section_in_Mb_at_every_0.5_eV_from_528_eV": {"r²SCAN, whole hole": "0.00 0.00 0.00 0.00 0.00 0.02 0.05 0.12 0.25 0.42 0.56 0.66 0.82 1.04 1.17 0.97 0.72 0.59 0.58 0.69 0.84 0.85 0.76 0.70 0.68 0.68 0.62 0.54 0.51 0.44 0.38 0.34 0.32 0.31 0.32 0.32 0.32 0.31 0.30 0.32 0.35", "r²SCAN, half a hole": "0.00 0.00 0.00 0.01 0.03 0.05 0.10 0.19 0.31 0.42 0.49 0.57 0.73 1.02 1.24 1.11 0.81 0.67 0.67 0.82 0.96 0.97 0.92 0.88 0.88 0.85 0.76 0.74 0.68 0.58 0.53 0.46 0.41 0.40 0.39 0.38 0.36 0.34 0.35 0.38 0.40", "LAK, whole hole": "0.00 0.00 0.00 0.00 0.01 0.02 0.06 0.13 0.26 0.41 0.55 0.67 0.84 1.04 1.12 0.89 0.67 0.55 0.56 0.67 0.82 0.82 0.72 0.67 0.65 0.65 0.60 0.52 0.49 0.43 0.38 0.35 0.32 0.32 0.32 0.32 0.32 0.31 0.30 0.32 0.35"}, "peaks_in_eV_(and_Mb)": {"r²SCAN, whole hole": "534.9 (1.17), 538.2 (0.87)", "r²SCAN, half a hole": "535.1 (1.25), 538.3 (0.98)", "LAK, whole hole": "534.9 (1.13), 538.2 (0.84)"}, "edge_eV": {"r²SCAN, whole hole": 532.01, "r²SCAN, half a hole": 531.76, "LAK, whole hole": 531.98}, "mean_energy_eV": {"r²SCAN, whole hole": 538.6, "r²SCAN, half a hole": 538.87, "LAK, whole hole": 538.6}}, "absorption_with_the_defect": {"cross-section_in_Mb_at_every_0.5_eV_from_528_eV": {"r²SCAN, whole hole": "0.00 0.00 0.00 0.00 0.00 0.00 0.00 0.00 0.02 0.06 0.12 0.24 0.42 0.60 0.77 0.93 1.04 1.22 1.31 1.10 0.88 0.80 0.83 0.85 0.83 0.75 0.65 0.61 0.61 0.60 0.53 0.49 0.48 0.42 0.37 0.35 0.33 0.31 0.30 0.33 0.37", "r²SCAN, half a hole": "0.00 0.00 0.00 0.00 0.00 0.00 0.00 0.01 0.03 0.06 0.13 0.23 0.32 0.41 0.54 0.67 0.85 1.12 1.21 0.99 0.85 0.86 0.96 1.08 1.09 0.99 0.89 0.86 0.86 0.78 0.71 0.70 0.64 0.56 0.52 0.47 0.41 0.37 0.38 0.41 0.44", "LAK, whole hole": "0.00 0.00 0.00 0.00 0.00 0.00 0.00 0.00 0.02 0.05 0.11 0.21 0.38 0.56 0.76 0.93 1.03 1.18 1.32 1.16 0.91 0.79 0.79 0.79 0.80 0.74 0.65 0.60 0.59 0.58 0.54 0.48 0.47 0.43 0.37 0.35 0.34 0.32 0.30 0.32 0.36"}, "peaks_in_eV_(and_Mb)": {"r²SCAN, whole hole": "536.9 (1.32), 539.6 (0.85)", "r²SCAN, half a hole": "536.8 (1.22), 539.7 (1.10)", "LAK, whole hole": "537.0 (1.32)"}, "edge_eV": {"r²SCAN, whole hole": 533.54, "r²SCAN, half a hole": 533.62, "LAK, whole hole": 533.62}, "mean_energy_eV": {"r²SCAN, whole hole": 539.46, "r²SCAN, half a hole": 540.13, "LAK, whole hole": 539.48}}, "change_from_the_perfect_film_eV": {"edge": {"r²SCAN, whole hole": 1.53, "r²SCAN, half a hole": 1.85, "LAK, whole hole": 1.64}, "mean energy": {"r²SCAN, whole hole": 0.86, "r²SCAN, half a hole": 1.26, "LAK, whole hole": 0.88}}, "run_times": ["r²SCAN ground state, with core levels and field gradients, in VASP, 2 runs (162 to 163 atoms): 517 to 652 s each on 16 vCPUs (AMD EPYC, Intel Xeon).", "r²SCAN single point with a core hole, and its absorption at that density, in VASP, 2 runs (162 to 163 atoms): 1,439 to 2,991 s each on 16 vCPUs (AMD EPYC, Intel Xeon).", "r²SCAN single point with half a core hole, and its absorption at that density, in VASP, 2 runs (162 to 163 atoms): 1,476 to 2,036 s each on 16 vCPUs (AMD EPYC, Intel Xeon).", "LAK single point with a core hole, and its absorption at that density, in VASP, 2 runs (162 to 163 atoms): 1,566 to 1,885 s each on 16 vCPUs (AMD EPYC).", "LAK ground state, with core levels and field gradients, in VASP, 2 runs (162 to 163 atoms): 709 to 810 s each on 16 vCPUs (Intel Xeon)."]}